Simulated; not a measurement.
{"formula": "Sr6Al7O16F", "space_group": "I-42d", "property": "point defect", "of": {"defect": "interstitial F"}, "method": {"name": "HSE06 supercell at one k-point, with the atoms held where r²SCAN left them after a search in PBEsol, and corrected for its size", "program": "VASP 6.6.1, with our DFT code for the band gap and the permittivities, and pydefect 0.10.1 for the correction", "known_error": "This sort of defect wasn't checked systematically, but donors' levels deeper than 0.1 eV were 0.3 eV from measured ones on average, and anion vacancies' 0.5 eV; it binds localised holes less deeply than our study in r²SCAN, by up to 2 eV in the widest gaps."}, "notes": ["Charges from +1 to −1 were calculated, in a supercell of 60 atoms whose images lie 10.7 Å apart. There, at one mean-value k-point, away from Γ, VASP relaxed eight defect structures with PBEsol, and then, with r²SCAN, the best at each charge that the defect held. A relaxation stops, often at its first step in the second functional, once it is predicted to gain under 4 meV more in the first or 8 meV in the second, and that gain is counted. One that runs out of steps may have up to 50 meV left. The size correction (after Kumagai and Oba) uses a static permittivity of 9.0 to 9.4 by axis.", "Each charge's spin was chosen at a k-point that splits degenerate levels, and in PBEsol unless another came close there, so a higher one may be the true one. Only its likeliest places were calculated, so a lower one may have been missed. Only the nearest neighbours are listed, so longer bonds may be left out.", "The remaining notes are on the crystal's structure and ground state.", "The gap in r²SCAN is typically 20 to 30% too narrow, by our tests."], "caution": "Some of these results are doubtful; see the notes after them.", "values": {"host_band_gap_eV": 5.26, "stable_charges": [0, -1], "further_charges_may_be_stable": true, "transition_levels": [{"charges": "0/-1", "above_valence_band_eV": 0.79, "below_conduction_band_eV": 4.47}]}, "structure": {"cell": {"a": 12.376, "c": 12.187}, "sites": [["Sr", "8c", 0, 0, 0.2993], ["Sr", "8d", 0.1057, 0.25, 0.125], ["Sr", "8d", 0.6403, 0.25, 0.125], ["Al", "4a", 0, 0, 0], ["Al", "8d", 0.3731, 0.25, 0.125], ["Al", "16e", 0.0163, 0.7301, 0.392], ["O", "16e", 0.0378, 0.2021, 0.7262], ["O", "16e", 0.048, 0.6021, 0.3373], ["O", "16e", 0.0669, 0.1907, 0.3119], ["O", "16e", 0.1474, 0.7153, 0.8309], ["F", "4b", 0, 0, 0.5]], "relaxed_in": "r²SCAN", "starting_structure": "a guess, made by putting other elements into another crystal's structure, and relaxing or resizing it with learned potentials"}, "ground_state": {"method": "r²SCAN", "program": "our DFT code", "energy_above_hull_meV_per_atom": 1, "magnetic_order": "none"}, "notes_on_the_results": {"notes": ["VASP then ran HSE06 on two of the defect's structures and on the perfect cell, with the atoms held. Those are the states that were stable in r²SCAN or might become so, and the hybrid hasn't tested any other charge. The valence-band top is the perfect cell's highest level, moved by r²SCAN's step from its k-point to the true top, and the gap of 5.3 eV is HSE06's by our DFT code.", "As the Fermi level rises through the gap, the defect's charge goes from 0 to −1. (0/−1) lies 0.79 eV above the valence-band top and 4.47 eV below the conduction-band bottom. No positive state was found to be stable in the gap (but no starting structure put a second hole into the first one's distortion).", "Counting from the valence-band top, the study from r²SCAN's energies, in the same gap, has (0/−1) at 1.73 eV. That study's energy at a charge of 0 isn't plain r²SCAN's, whose self-interaction tends to spread a carrier. The trapped hole's energy is taken from its orbital, as calculated in the same structure without that carrier.", "At a charge of −1, it has 2 Sr at 2.47 Å. At a charge of 0, with one unpaired electron and 72% of the atoms' spin on one O, it has 1 O at 2.18 Å, 2 Sr at 2.43 to 2.58 Å and 1 Al at 2.44 Å.", "With self-interaction taken out, the study in r²SCAN traps a hole 1.73 eV from the valence-band top, at a charge of 0. Methods can differ by half an eV or more on such a carrier, even on one structure.", "HSE06 often makes so wide a gap too narrow, by a few tenths of an eV or, in the widest, by over 2 eV, so levels may lie further from one edge or both than is given, and one just inside the true gap may be missed."]}, "run_times": {"this_property": ["Our DFT code, r²SCAN single point (60 atoms, 16 k-points): 46 s on 4 vCPUs (Intel Xeon).", "Our DFT code, HSE06 single point (60 atoms, 2×2×2 k-mesh): 3.4 min on 32 vCPUs (Intel Xeon).", "Our DFT code, r²SCAN single point with band energies (60 atoms, 3×3×3 k-mesh, bands at 4 k-points): 20 s on 16 vCPUs (Intel Xeon).", "Our DFT code, r²SCAN DFPT Γ-point phonons, permittivity and Born charges with their ground state (60 atoms, 16 k-points, further k-points of its own for the field's response): 4.0 min on 16 vCPUs (Intel Xeon).", "pydefect, finite-size charge corrections, 16 runs: 2 to 4 s each on 4 vCPUs, summing to 47 s.", "Its runs, timed or not, include those on the perfect crystal, and the semilocal search for the defect's structures."]}}